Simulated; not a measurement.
{"property": "segregation of a dopant, solute or vacancy to a planar fault", "host": "Hf", "host_structure": "hcp", "fault": "I2 stacking fault on (0 0 0 1)", "guest": "Nb on a site of Hf", "series": ["Guests on sites of Hf at the I2 stacking fault on (0 0 0 1) in hcp Hf"], "definition": "A segregation energy is that of the cell with the guest at a site, less that with it at the reference, 11.4 Å from the fault's middle. A negative one means that the fault binds the guest.", "method": "r²SCAN, with plane waves and PAW, in a fixed periodic cell of 120 sites, in which the faults lie 25 Å apart and the guest 11.1 Å from its images. The learned potential PET-MAD, which knows no charge, relaxed 12 starts, with the guest or its neighbours pushed off each site. r²SCAN relaxed every atom, from each ideal site, keeping each start's symmetry. The plane waves faded out smoothly about a cutoff of 330 eV, with Gaussian smearing of 0.2 eV, and energies are taken to zero width. It was relaxed on 3×3×1 k-points, and its energy is on 6×6×2. The DFT code's search for lower electronic states ran on each final structure, on the coarser mesh, and included magnetic ones. PBEsol and RPBE repeated the main sites as single points on r²SCAN's structures, at 300 and 300 eV. The structures were scaled by 0.989 for PBEsol and 1.012 for RPBE, which brings the pure host to that functional's own volume. There is no spin–orbit coupling, and no vibration or temperature. Neighbours are listed out to 3.81 Å, or to 1.22 times the nearest one's distance if that is more.", "known_errors": "No segregation energy has been checked directly. The changes that they imply in an intrinsic fault's energy missed their check against four measured alloys of Cu and Ag, with 5 to 10% of solute: all fell, as measured, but the median error was 75% (8 mJ/m²), and the three of Cu fell too far. Wider or longer cells, or denser k-meshes, moved the energies of ten substitutional solutes in nonmagnetic elemental metals by 0.005 eV (5%) on average, and at most by 0.02. Larger cells weren't tried in compounds. A search with three times the starts and no symmetry changed one of 13 cases drawn at random, none of them an interstitial, by over 0.01 eV. That was Ni in TiN, by 0.06, which can leave its site in several directions. A metal's expansion is an estimate, corrected by the finer mesh's stress and a guessed stiffness, and can differ by 0.05 Å from its relaxed structure's.", "segregation_energy_on_the_site_nearest_the_fault's_middle_eV": {"r2SCAN": -0.182, "PBEsol": -0.155, "RPBE": -0.144}, "agreement": "The methods agree on the sign. They span 0.038, or 24% of their mean size.", "sites": [{"height_ang": -1.28, "segregation_energy_eV": {"r2SCAN": -0.182, "PBEsol": -0.155, "RPBE": -0.144}, "r2SCAN": {"without_the_guest": {"stacking": "cubic", "neighbours_ang": "3 Hf at 3.144, 3 Hf at 3.160, 6 Hf at 3.199"}, "neighbours_ang": "3 Hf at 3.118, 3 Hf at 3.125, 6 Hf at 3.191", "move_off_the_site_ang": 0.01, "segregation_on_the_coarser_mesh_eV": -0.165}}, {"height_ang": -3.83, "segregation_energy_eV": {"r2SCAN": -0.087, "PBEsol": -0.097, "RPBE": -0.08}, "r2SCAN": {"without_the_guest": {"stacking": "hexagonal", "neighbours_ang": "3 Hf at 3.137, 3 Hf at 3.144, 6 Hf at 3.199"}, "neighbours_ang": "3 Hf at 3.110, 3 Hf at 3.128, 6 Hf at 3.170", "move_off_the_site_ang": 0.01, "segregation_on_the_coarser_mesh_eV": -0.076}}, {"height_ang": -8.88, "segregation_energy_eV": {"r2SCAN": -0.008}, "r2SCAN": {"without_the_guest": {"stacking": "hexagonal", "neighbours_ang": "3 Hf at 3.123, 3 Hf at 3.130, 6 Hf at 3.199"}, "neighbours_ang": "4 Hf at 3.099, 2 Hf at 3.102, 6 Hf at 3.176", "move_off_the_site_ang": 0.0, "segregation_on_the_coarser_mesh_eV": -0.004}}, {"height_ang": -11.41, "role": "the reference", "stands_at_eV": 0.0, "r2SCAN": {"without_the_guest": {"stacking": "hexagonal", "neighbours_ang": "3 Hf at 3.125, 3 Hf at 3.130, 6 Hf at 3.199"}, "neighbours_ang": "3 Hf at 3.097, 3 Hf at 3.103, 6 Hf at 3.176", "move_off_the_site_ang": 0.0}}], "change_in_the_fault's_energy_for_each_percent_of_those_sites_mJ_per_m2": {"about": "It's an estimate for dilute guests spread at random, with no segregation. One part sums the energies on the 4 atomic planes of Hf nearest the fault, and is uncertain by about 0.6, from the reference alone. The other is from the fault's own stress, as each per cent changes the lattice by −0.06%, taken as alike along all axes.", "r2SCAN": -10.3, "its_parts": {"from_the_sites": -9.7, "from_the_lattice": -0.6}}, "relaxation_volume_at_the_reference_from_the_cell's_pressure_r2SCAN_ang3": -4.1, "clean_fault_r2SCAN": {"energy_mJ_per_m2": 346, "expansion_along_the_normal_ang": 0.1, "volume_for_each_site_ang3": 22.45}, "perfect_crystal_r2SCAN": {"space_group": "P6_3/mmc (194)", "unstrained_cell_to_which_the_indices_refer": {"a_ang": 3.198, "b_ang": 3.198, "c_ang": 5.047, "alpha": 90.0, "beta": 90.0, "gamma": 120.0}, "bulk_modulus_at_fixed_shape_and_sites_GPa": 110}, "structures_r2SCAN": {"about": "The atoms are those nearest the guest, in Å from it, with z along the fault's normal.", "cell_ang": [[9.596, -5.54, 0.0], [0.0, 11.08, 0.0], [-1.599, -0.923, 25.337]], "at_a_height_of_-1.28_ang": ["Nb 0.000 0.000 0.000", "Hf -1.568 -0.905 -2.536", "Hf 1.573 -0.905 -2.537", "Hf 0.002 1.815 -2.537", "Hf 0.002 -1.836 2.528", "Hf -1.589 0.920 2.528", "Hf 1.593 0.920 2.528", "Hf -1.596 -2.762 -0.015", "Hf -3.190 -0.001 -0.015", "Hf 1.595 2.764 -0.015", "Hf 3.191 -0.001 -0.015", "Hf 1.597 -2.762 -0.015", "Hf -1.594 2.764 -0.015", "Hf -3.198 -1.847 2.551", "Hf 3.202 -1.847 2.552", "Hf 0.002 3.696 2.552", "Hf 0.002 -3.701 -2.551", "Hf -3.204 1.852 -2.551", "Hf 3.209 1.852 -2.551", "Hf 0.001 0.000 -5.080", "Hf -1.597 -0.922 5.084", "Hf 1.597 -0.921 5.085", "Hf 0.001 1.844 5.085", "Hf -1.595 -4.606 2.550", "Hf -4.786 0.921 2.550", "Hf 1.600 -4.606 2.550", "Hf -3.189 3.689 2.550", "Hf 3.203 -3.684 -2.548", "Hf -1.589 4.616 -2.548", "Hf 4.794 -0.928 -2.548"], "at_the_reference": ["Nb 0.000 0.000 0.000", "Hf -1.570 -0.907 -2.509", "Hf 1.576 -0.907 -2.509", "Hf 0.003 1.819 -2.509", "Hf -1.571 -0.907 2.515", "Hf 1.578 -0.907 2.515", "Hf 0.003 1.820 2.515", "Hf -1.579 -2.754 -0.001", "Hf -3.175 0.009 -0.001", "Hf 1.582 -2.754 -0.001", "Hf -1.594 2.747 -0.001", "Hf 1.597 2.747 -0.001", "Hf 3.177 0.009 -0.001", "Hf 0.003 -3.702 -2.519", "Hf -3.205 1.854 -2.519", "Hf 0.003 -3.701 2.526", "Hf -3.204 1.853 2.526", "Hf 3.211 1.854 -2.519", "Hf 3.210 1.854 2.526", "Hf 0.001 0.001 5.041", "Hf 0.001 0.001 -5.044", "Hf -4.789 -0.921 2.519", "Hf -3.192 -3.687 2.519", "Hf 3.198 -3.686 -2.511", "Hf -1.594 4.613 -2.511", "Hf 4.795 -0.921 -2.511", "Hf 1.599 4.613 -2.511", "Hf 3.198 -3.687 2.518", "Hf -1.594 4.613 2.518", "Hf -4.796 -2.769 0.000"]}, "run_times": ["r²SCAN relaxation of the perfect crystal, in the DFT code (2 atoms): 20 s on 8 vCPUs (AMD EPYC).", "r²SCAN relaxation of a fault, with single points of it and of the perfect crystal, in the DFT code (10 atoms): 717 s on 16 vCPUs (Intel Xeon).", "a search of a guest's sites and forms on the learned potential PET-MAD (120 atoms): 18 s on 16 vCPUs (AMD EPYC).", "r²SCAN runs of the wide cell without a guest, in the DFT code, 2 runs (120 atoms): 198 to 1,050 s each on 16 vCPUs (AMD EPYC, Intel Xeon).", "r²SCAN relaxation and single point of a guest at one site, in the DFT code, 4 runs (120 atoms): 2,101 to 5,231 s each on 16 vCPUs (AMD EPYC, Intel Xeon).", "PBEsol search for the perfect crystal's volume, in the DFT code (2 atoms): 12 s on 8 vCPUs (Intel Xeon).", "PBEsol single points on r²SCAN's structures, in the DFT code, 3 runs (120 atoms): 889 to 1,352 s each on 16 vCPUs (AMD EPYC 9755, Intel Xeon).", "RPBE search for the perfect crystal's volume, in the DFT code (2 atoms): 15 s on 8 vCPUs (Intel Xeon).", "RPBE single points on r²SCAN's structures, in the DFT code, 3 runs (120 atoms): 1,034 to 2,384 s each on 16 vCPUs (AMD EPYC, AMD EPYC 9755, Intel Xeon)."]}